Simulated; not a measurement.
{"formula": "Cs4IrO4", "space_group": "I4/m", "property": "relaxed structure and formation energy", "method": {"name": "r²SCAN+rVV10", "program": "dft"}, "notes": ["A learned potential took the relaxation's first steps, and DFT finished it. No distortion of lower symmetry was looked for, except any that an order of spins or orbitals brings, so the crystal may be unstable against one.", "The values with spin–orbit coupling rest on a further run, with no atom moved and the spins started along c. All the others leave it out.", "The hull is built from a list of measured and predicted phases of these elements, in the same method. Most of those were relaxed by a learned potential and then loosely by DFT, which in a few left the potential's cell as it was.", "In our tests the cohesive energies of 22 transition metals missed by 0.4 eV per atom on average, and a compound carries its elements' errors in proportion.", "The formation energy is relative to bcc Cs, fcc Ir and O₂ molecules.", "Its gap is called direct or indirect in the zone of the magnetic cell, which is twice as large as the crystal's primitive cell and folds its bands.", "Without a U, the gap in r²SCAN+rVV10 of a compound with moments on an open d shell can be several times too narrow.", "With spin–orbit coupling a gap in r²SCAN+rVV10 is usually too narrow, so it needn't be nearer the real one than the gap without.", "The magnetic orders were compared without spin–orbit coupling, which is strong on Ir, and can change which is lowest.", "r²SCAN+rVV10 can choose the wrong magnetic order, or give one to a crystal that really has none."], "structure": {"cell": {"a": 8.577, "c": 5.827}, "sites": [["Cs", "8h", 0.2038, 0.402, 0], ["Ir", "2a", 0, 0, 0], ["O", "8h", 0.069, 0.7871, 0]], "relaxed_in": "r²SCAN+rVV10", "before_relaxation": {"source": "a calculated one from the Alexandria database", "space_group": "I4/m", "cell": {"a": 8.867, "c": 5.987}, "sites": [["Cs", "8h", 0.2063, 0.3884, 0], ["Ir", "2a", 0, 0, 0], ["O", "8h", 0.0638, 0.7899, 0]]}}, "values": {"formation_energy_eV_per_atom": -1.391, "energy_above_hull_meV_per_atom": 9, "cohesive_energy_eV_per_atom": 3.85, "band_gap_eV": 0.97, "gap_is_direct": false, "least_direct_gap_eV": 1.04, "density_g_per_cm3": 6.1, "volume_Å3_per_atom": 23.81, "magnetic_order": "antiferromagnetic", "kind_of_order_is_decided_in_this_method": true, "net_moment_μB_per_formula_unit": 0.0, "formation_energy_with_spin_orbit_eV_per_atom": -1.396, "band_gap_with_spin_orbit_eV": 0.86, "dimensions_of_bonding": 3, "is_polar": false, "nearest_neighbours_Å": {"Ir–O": 1.92, "Cs–O": 2.85}, "neighbours": {"Cs": "5 O (4 at 2.85 to 3.01 and 1 at 3.50 Å)", "Ir": "4 O at 1.92 Å [IrO₄ square]", "O": "1 Ir at 1.92 Å and 5 Cs (4 at 2.85 to 3.01 and 1 at 3.50 Å)"}, "shortest_distances_of_other_pairs_Å": {"Cs–Cs": 3.78, "Cs–Ir": 3.87}, "lowest_mixture_of_other_formulas": [{"formula": "Cs3IrO4", "space_group": "I4/mmm", "share_of_atoms": 0.711, "formation_energy_eV_per_atom": -1.419, "structure_is_from": "Alexandria"}, {"formula": "Cs2O", "space_group": "R-3m", "share_of_atoms": 0.267, "formation_energy_eV_per_atom": -1.195, "structure_is_from": "the Materials Project"}, {"formula": "Ir", "share_of_atoms": 0.022}], "energy_above_that_mixture_meV_per_atom": -63}, "notes_on_the_results": {"notes": ["The crystal lies 9 meV per atom above another structure of this formula, one from the Materials Project in space group C2/m. That structure has a formation energy of −1.400 eV per atom and 24.0 Å³ per atom, and is listed with 9 atoms in its primitive cell. On its own mesh of k-points, that structure's gap is 0.8 eV in r²SCAN+rVV10 (a full calculation may find another magnetic order, and a gap that differs by about 1 eV). The Materials Project or the COD lists a sample in that space group.", "The relaxed crystal is itself among the listed phases, one built by analogy with a form of Na₄IrO₄."], "on_the_method": {"known_error": "On compounds with a large volume per atom in our tests, it missed measured formation enthalpies by 0.06 eV per atom and volumes by 1.7% on average. Its competing phases and elements may have used any of our builds. Put on one zero, their energies agreed within 0.13 meV per atom in nine of ten, but about one magnetic run in fifty ended in another state."}}, "run_times": {"relaxation_and_ground_state": ["The learned potential PET-MAD, first guess at the structure, which DFT may not use (9 atoms): 8 s on 4 vCPUs (Intel Xeon).", "r²SCAN+rVV10 single point, 5 runs: from 7 s (9 atoms, 45 k-points, spin-polarised) to 19 s (9 atoms, 96 k-points, spin-polarised, light settings) on 4 vCPUs (Intel Xeon), summing to 64 s.", "r²SCAN+rVV10 single point, 5 runs (spin-polarised): from 3 s (18 atoms, 24 k-points, light settings) to 31 s (18 atoms, 128 k-points) on 16 vCPUs, summing to 72 s.", "r²SCAN+rVV10 relaxation (9 atoms, 96 k-points, spin-polarised, 6 steps): 6 s on 16 vCPUs (AMD EPYC).", "r²SCAN+rVV10 single point with band energies, 3 runs (18 atoms, spin-polarised): from 7 s (36 k-points, bands at 12 k-points) to 62 s (128 k-points, bands at 59 k-points) on 16 vCPUs, summing to 1.8 min.", "r²SCAN+rVV10+SOC single point with band energies, 2 runs (18 atoms, 36 k-points): 19 s (bands at 12 k-points) and 83 s (with a search for the band edges over many further k-points) on 16 vCPUs.", "Together these used 82 vCPU-minutes."]}}